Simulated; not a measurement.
{"formula": "CuAlTe0.208Se1.792", "space_group": "I-42d", "property": "random alloy", "of": {"alloy": "CuAl(Te1-xSex)2", "x": 0.896}, "method": {"name": "r²SCAN+rVV10 on a special quasirandom cell of 96 atoms, at 0 K and without the entropy of mixing; the gap is HSE06's without spin–orbit coupling, self-consistent on one k-point, plus what a dense mesh adds in the end members, and with degenerate band edges averaged", "program": "The DFT code, and icet 4.0 for the arrangement", "known_error": "In our tests on 14 alloys of tetrahedral semiconductors, the gap (with spin–orbit coupling, where that was calculated) was on average 0.2 eV narrower than the measured one (mostly at low temperature); outside the nitrides the bowing was on average 0.1 eV off, and usually too small; and six alloys' interaction parameters lay on average 0.03 eV from those fitted to phase diagrams, usually above."}, "notes": ["The distances are means over each shared site's 4 nearest atoms.", "The formation energy is relative to fcc Cu, fcc Al, trigonal Te and trigonal Se."], "structure": {"cell": {"a": 5.619, "c": 11.108}, "sites": [["Cu", "4a", 0, 0, 0], ["Al", "4b", 0, 0, 0.5], [{"Te": 0.104, "Se": 0.896}, "8d", 0.2505, 0.25, 0.125]], "relaxed_in": "r²SCAN+rVV10", "starting_structure": "one between the relaxed CuAlTe2 and CuAlSe2, both begun in the structure of CuAlTe2, which is a calculated one from the Materials Project"}, "values": {"band_gap_eV": 2.22, "band_gap_with_spin_orbit_eV": 2.19, "gap_type": "direct", "valence_top_at": "Γ", "conduction_bottom_at": "Γ", "bowing_at_this_x_eV": 1.05, "end_members_gaps_in_this_structure_eV": {"CuAlTe2": 2.27, "CuAlSe2": 2.33}, "mixing_energy_meV_per_atom": 8.3, "interaction_parameter_eV_per_shared_site": 0.178, "formation_energy_eV_per_atom": -0.693, "density_g_per_cm3": 4.9, "volume_Å3_per_atom": 21.92, "volume_above_vegards_law_percent": 0.0, "mean_nearest_neighbour_distances_Å": {"Cu–Te": 2.54, "Cu–Se": 2.41, "Al–Te": 2.58, "Al–Se": 2.4}}, "ground_state": {"method": "r²SCAN+rVV10", "program": "dft", "energy_above_hull_meV_per_atom": 8}, "notes_on_the_results": {"notes": ["The gap with spin–orbit coupling is HSE06's, less the 0.03 eV that the coupling takes from r²SCAN+rVV10's gap in this cell.", "The structure is the supercell's average, in CuAlTe2's symmetry, and the atoms lie up to 0.20 Å from its sites. A learned potential took the relaxation's first steps, and DFT finished it."]}, "run_times": {"this_property": ["r²SCAN+rVV10 single point, 7 runs (8 atoms): from 4 s (32 k-points) to 15 s (245 k-points) on 4 vCPUs (AMD EPYC), summing to 71 s.", "r²SCAN+rVV10 relaxation, 2 runs (8 atoms, 75 k-points, 5 steps): 21 s each on 4 vCPUs (AMD EPYC).", "r²SCAN+rVV10 relaxation (96 atoms, 2×2×2 k-mesh, 4 steps): 2.2 min on 16 vCPUs (AMD EPYC).", "r²SCAN+rVV10 single point with band energies, 6 runs (8 atoms): from 8 s (75 k-points, bands at 30 k-points) to 17 s (75 k-points, bands at 38 k-points) on 4 vCPUs (AMD EPYC), summing to 61 s.", "r²SCAN+rVV10 single point with band energies (96 atoms, 1 k-point, bands at 1 k-point): 32 s on 16 vCPUs (AMD EPYC).", "r²SCAN+rVV10+SOC single point with band energies, 3 runs (8 atoms): from 21 s (12 k-points, bands at 3 k-points) to 31 s (32 k-points, bands at 9 k-points) on 4 vCPUs (AMD EPYC), summing to 74 s.", "r²SCAN+rVV10+SOC single point with band energies, 2 runs: 13 s (8 atoms, 32 k-points, with a search for the band edges over many further k-points) and 2.0 min (96 atoms, 1 k-point, bands at 1 k-point) on 16 vCPUs (AMD EPYC).", "The learned potential PET-MAD, first guess at the structure, which DFT may not use (8 atoms): 10 s on 4 vCPUs (Intel Xeon).", "The learned potential PET-MAD, relaxations of the shaken end members, with the choice of their supercell (96 atoms): 40 s on 4 vCPUs (Intel Xeon).", "HSE06 single point with band energies, 4 runs (8 atoms, bands at 3 k-points): from 25 s (12 k-points) to 43 s (75 k-points) on 16 vCPUs (AMD EPYC), summing to 2.4 min.", "icet and the learned potential PET-MAD, search for a special quasirandom structure, and its relaxation to start DFT from (96 atoms): 31 s on 4 vCPUs (Intel Xeon).", "HSE06 single point with unfolded bands (96 atoms, 1 k-point, bands at 1 k-point): 14 min on 32 vCPUs (AMD EPYC).", "Together these used 9.9 vCPU-hours.", "Of these, the runs added for a random alloy's supercell (methods run: r²SCAN+rVV10, a learned potential, HSE06, r²SCAN+rVV10+SOC) used 9.8 vCPU-hours.", "A calculation may also rest on runs that weren't added for it.", "Its runs, timed or not, include those on its pure end members."]}}